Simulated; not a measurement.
{"formula": "SrNiRuP2", "space_group": "I-4m2", "property": "magnetic moments under pressure", "method": {"name": "r²SCAN, from cells of slightly less and more volume with the shape and atoms relaxed, at 0 K", "program": "dft", "known_error": "In our tests of r²SCAN on three strongly magnetic metals, the net moment's fall with pressure was within 12% of the measured one in two of them, but three times too small in YFe₂, and in 29 crystals whose d ln m/d ln V was 1 or more, another meta-GGA found no magnetic order in half, and typically differed by a factor of two in the rest."}, "caution": "The crystal's structure or ground state is in some doubt; see the notes after the results.", "values": {"log_moment_slope_with_log_volume": 3.86, "hydrostatic_bulk_modulus_GPa": 86.7}, "structure": {"cell": {"a": 3.858, "c": 11.897}, "sites": [["Sr", "2a", 0, 0, 0], ["Ni", "2c", 0, 0.5, 0.25], ["Ru", "2d", 0, 0.5, 0.75], ["P", "4e", 0, 0, 0.3533]], "relaxed_in": "r²SCAN", "starting_structure": "a calculated one from the Alexandria database"}, "ground_state": {"method": "r²SCAN", "program": "dft", "energy_above_hull_meV_per_atom": 44, "magnetic_order": "ferromagnetic", "kind_of_order_is_decided_in_this_method": false}, "notes_on_the_results": {"notes": ["With 2% less and more volume (steps of 0.02 in ln V), and the shape and atoms relaxed, in the same magnetic order, the pressure changes by +1.80 and −1.67 GPa, which is a bulk modulus of 86.7 GPa. Each 1% of volume changes a by 0.25% and c by 0.49%.", "The integral of the spin density's size, which is 0.12 μB per atom, changes by −8.73% when squeezed and by +6.70% when stretched, so d ln m/d ln V is 3.86. The net moment changes by −0.048 and +0.037 μB per formula unit.", "The remaining notes are on the crystal's structure and ground state.", "The magnetic order is undecided, since the lowest states are too close to rank with confidence. DFT often gives a metal weak moments that the real one lacks, so this one's may not be real."]}, "run_times": {"this_property": ["r²SCAN relaxation in a fixed cell, 7 runs (5 atoms, 972 k-points, spin-polarised): from 10 s to 25 s (both of those: 2 steps) on 16 vCPUs, summing to 1.9 min."]}}